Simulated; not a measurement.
{"formula": "Zr2Mn2C3", "space_group": "C2/m", "property": "magnetocrystalline anisotropy and orbital moments", "method": {"name": "r²SCAN with spin–orbit coupling, in the projected form, by second variation, summed by tetrahedra", "program": "dft", "known_error": "On 20 ferromagnetic metals in our tests, given their measured structures and orders, it had the measured easy direction for 16 and the anisotropy constant within a factor of two for 10, but another order can reverse its sign. r²SCAN has no unique form for spins that can tilt. On 60 random magnets with small cells, in the DFT code but with smearing, older PAW data and coarser k-meshes, the spin–orbit part in its multicollinear form, which we trust less, differed from the projected form's by a median of 21%, and had the other sign for 6. In the projected form, second variation came within 10% of self-consistent runs for 56 of the 58 of those that had both."}, "notes": ["In the calculated order, spins are opposed in all of the Mn–Mn pairs at 2.61 Å and in none at 3.19 Å. The real crystal's pattern can be another.", "The anisotropy is for 0 K, and includes the dipolar energy. We haven't tested the orbital moments against measurements.", "An element's sites are numbered as they come in the structure.", "The remaining notes are on the crystal's structure and ground state.", "A non-collinear magnetic order, of which none was calculated, may be lower.", "r²SCAN can give a metal moments that are too large, or that the real one lacks, and can choose the wrong order."], "caution": "The crystal's structure or ground state is in some doubt; see the notes after the results.", "structure": {"cell": {"a": 10.512, "b": 3.188, "c": 5.296, "beta": 108.49}, "sites": [["Zr", "4i", 0.3864, 0, 0.6907], ["Mn", "4i", 0.1536, 0, 0.8669], ["C", "2a", 0, 0, 0], ["C", "4i", 0.2703, 0, 0.2485]], "relaxed_in": "r²SCAN", "starting_structure": "a calculated one from the Open Quantum Materials Database"}, "values": {"anisotropy_constant_MJ_per_m3": 0.44, "anisotropy_energy_meV_per_magnetic_atom": 0.12, "easy_axis": "[0.47 0 1]", "hard_axis": "[−0.57 0 1]", "direction_is_clear_of_the_k_point_error": true, "orbital_moments_μB": {"spins along [0.47 0 1]": {"Zr": -0.007, "Mn": 0.011, "C1": -0.002}, "spins along b": {"Zr": 0.001, "Mn": 0.009, "C1": -0.002}}}, "ground_state": {"method": "r²SCAN", "program": "dft", "energy_above_hull_meV_per_atom": 156, "magnetic_order": "antiferromagnetic"}, "notes_on_the_results": {"notes": ["Spin–orbit coupling is added to the collinear state by second variation. In r²SCAN the spin moments within atomic spheres are Zr ±0.07, Mn ±2.00, C1 ±0.04, C2 ±0.05 μB.", "The easiest direction is [0.47 0 1]. Spins along b cost 0.117 meV per magnetic atom more, and along [−0.57 0 1], the hardest, 0.215. The barrier between the first two is K = 0.44 MJ/m³, to within about 0.03 from the k-points and how they are summed.", "In meV per magnetic atom, the energy along b less that along [0.47 0 1] is made of +0.130 from spin–orbit coupling in second variation with smearing, +0.016 from removing the smearing and −0.029 from the dipolar fields between the atoms (without a sample's shape). Half the change in each element's spin–orbit energy is Zr +0.044, Mn +0.085, C −0.001. That splits what two elements cause together equally between them, and would add up to the first part if second order were exact.", "Orbital moments are means over a site's atoms, projected on orthogonalised (Löwdin) atomic orbitals, in second variation, and positive where parallel to the atom's spin.", "The dipolar part is summed over the spin density of the run without spin–orbit coupling. It leaves out each atom's field on itself, taking an atom to be all the points that lie nearest to it. With touching spheres as the atoms, it would be −0.026 meV per magnetic atom, in place of −0.029.", "In its projected form, r²SCAN sees the spin density only along the direction that is being tested, so a tilt of the spins away from that direction has no exchange field.", "The finest k-mesh has 1,728 points. The directions' energies are summed on it by tetrahedra, which have no smearing but converge more slowly with the k-mesh. The density, the spin and orbital moments and the elements' shares have a Gaussian smearing of 0.1 eV. The PAW data and the cutoff, of 528 eV, are the defaults of the DFT code.", "The remaining notes are on the crystal's structure and ground state.", "Against the structure on which the magnetic orders were first compared, the lowest one's relaxation strains the crystal by up to 1.8% and shifts atoms by up to 0.09 Å."]}, "run_times": {"this_property": ["r²SCAN single point (14 atoms, 216 k-points, spin-polarised): 96 s on 4 vCPUs (Intel Xeon).", "NumPy and SciPy, dipolar sum over the spin density: 30 s on 4 vCPUs (Intel Xeon).", "r²SCAN single point with force-theorem magnetic anisotropy, continued from the converged state (14 atoms, 216 k-points, 1,728-point k-mesh for the non-self-consistent bands, spin-polarised): 30 min on 4 vCPUs (Intel Xeon).", "Together these used 2.1 vCPU-hours."]}}